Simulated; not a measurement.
{"formula": "Zn2AsPO7", "space_group": "Cm", "property": "electronic permittivity and Born charges", "method": {"name": "HSE06 perturbation theory, with the ions held, on the structure from r²SCAN", "program": "dft", "known_error": "In our tests of HSE06 on 19 crystals without moments, the electronic permittivity was typically 2% from the measured one, and at worst 35% too low."}, "notes": ["The indices and the reflectance, at normal incidence, hold well below the gap and above the vibrations, and the polarisability is by Clausius and Mossotti's relation. A single permittivity is a mean over directions, and the single index and the reflectance follow from the mean electronic permittivity. The principal indices are listed lowest first, and the birefringence is their spread.", "Tensors have x along a and y in the plane of a and b, and a Born tensor is that of the atom at its site's listed position, with a row for each direction of the field. An element's sites are numbered in the structure's order.", "The remaining notes are on the crystal's structure and ground state.", "The gap in r²SCAN is typically 20 to 30% too narrow, by our tests."], "caution": "Some of these results are doubtful; see the notes after them.", "structure": {"cell": {"a": 6.682, "b": 8.31, "c": 4.726, "beta": 106.42}, "sites": [["Zn", "4b", 0, 0.1927, 0], ["As", "2a", 0.258, 0, 0.6182], ["P", "2a", 0.6954, 0, 0.4389], ["O", "2a", 0.0975, 0, 0.2756], ["O", "2a", 0.5096, 0, 0.5876], ["O", "2a", 0.8853, 0, 0.7164], ["O", "4b", 0.1893, 0.3481, 0.2607], ["O", "4b", 0.2527, 0.1678, 0.8145]], "relaxed_in": "r²SCAN", "starting_structure": "a calculated one from the Open Quantum Materials Database"}, "values": {"electronic_permittivity": 3.08, "refractive_index": 1.75, "principal_refractive_indices": [1.742, 1.751, 1.77], "birefringence": 0.028, "reflectance_below_the_gap": 0.075, "electronic_polarisability_Å3_per_formula_unit": 12.3, "electronic_permittivity_tensor": [[3.09, 0, 0.05], [0, 3.07, 0], [0.05, 0, 3.07]], "born_charges_e": [{"site": "Zn", "mean": 2.45, "tensor": [[2.32, -0.09, 0.15], [-0.24, 2.57, 0.11], [0.17, -0.03, 2.45]]}, {"site": "As", "mean": 3.87, "tensor": [[4.4, 0, -0.04], [0, 3.51, 0], [-0.2, 0, 3.7]]}, {"site": "P", "mean": 3.94, "tensor": [[4.28, 0, -0.24], [0, 3.69, 0], [-0.06, 0, 3.86]]}, {"site": "O1", "mean": -1.75, "tensor": [[-1.37, 0, -0.39], [0, -1.53, 0], [-0.35, 0, -2.34]]}, {"site": "O2", "mean": -2.05, "tensor": [[-3.84, 0, 0.93], [0, -1.02, 0], [0.78, 0, -1.29]]}, {"site": "O3", "mean": -1.97, "tensor": [[-2.06, 0, -0.82], [0, -1.55, 0], [-0.65, 0, -2.29]]}, {"site": "O4", "mean": -1.76, "tensor": [[-1.37, 0.04, 0.04], [0.01, -2.2, -0.7], [-0.02, -0.77, -1.72]]}, {"site": "O5", "mean": -1.71, "tensor": [[-1.67, -0.03, 0.09], [-0.07, -1.92, -0.53], [0.08, -0.53, -1.55]]}]}, "ground_state": {"method": "r²SCAN", "program": "dft", "energy_above_hull_meV_per_atom": 13, "magnetic_order": "none"}, "notes_on_the_results": {"notes": ["Those differ slightly, which adds to the error of any difference between the runs, and can by itself fail a check.", "The field's first k-mesh was too coarse, so HSE06's response is from a finer one.", "The structure's stability wasn't tested in HSE06. In r²SCAN a vibration at Γ is imaginary, at 35i cm⁻¹."]}, "run_times": {"this_property": ["HSE06 single point (11 atoms, 24 k-points): 14 s on 16 vCPUs (Intel Xeon).", "HSE06 DFPT permittivity and Born charges with their ground state (11 atoms, 24 k-points): 4.2 min on 16 vCPUs (Intel Xeon).", "HSE06 DFPT permittivity and Born charges with their ground state (11 atoms, 80 k-points, further k-points of its own for the field's response): 1.9 min on 16 vCPUs (Intel Xeon).", "Together these used 1.7 vCPU-hours."]}}